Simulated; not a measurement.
{"formula": "AgH2F3", "space_group": "C2/c", "property": "orbital make-up of the electronic states", "method": {"name": "r²SCAN, with Löwdin's projections of the states", "program": "our DFT code", "known_error": "In our tests on 61 crystals, our DFT code and VASP agreed within 0.05 eV on a centre and 1 point on a share nine times in ten, but another choice of orbitals often changes a share by 10 to 60% of itself, and typically moves a centre by 0.1 eV, or by 0.3 for an early metal's d and 0.7 for a metal's p."}, "notes": ["Our DFT code projects the states on free atoms' orbitals, made orthogonal by Löwdin's method, and our own script averages over energy, so counts and shares are approximate.", "A shell's centre is the mean energy of the middle 80% of its filled states, over all its element's atoms, and its marks are the means around their 10% and 90% points. Its count includes its share of the bonds, so a formally empty shell has one too.", "What a shell has below the lowest energy that is counted, as in the 2s bands of N, O and F, is left out, so its count can be short.", "Energies are from the valence-band top, and states are counted down to −12 eV. A shell may have gaps between its marks, so its centre is a mean and needn't be a level. Weight in a distant band can pull a mark far out, and the centre too.", "The shares of the highest filled and the lowest empty state are means over any states that are degenerate with them. Those within 0.3 eV can differ, since a flatter band nearby can outweigh that state.", "The remaining notes are on the crystal's structure and ground state.", "r²SCAN puts Cu's and Ag's filled d levels too high, so such a compound's gap is typically 1 to 2 eV too narrow, and can close."], "caution": "Some of these results are doubtful; see the notes after them.", "structure": {"cell": {"a": 8.124, "b": 5.991, "c": 5.574, "beta": 115.6}, "sites": [["Ag", "4e", 0, 0.1251, 0.25], ["H", "8f", 0.1335, 0.423, 0.8011], ["F", "4e", 0, 0.7198, 0.25], ["F", "8f", 0.2202, 0.4473, 0.3233]], "relaxed_in": "r²SCAN", "starting_structure": "a calculated one from the Alexandria database"}, "values": {"filled_shells": {"Ag 4d": {"electrons_per_atom": 10.0, "centre_eV": -0.53, "lower_mark_eV": -2.0, "upper_mark_eV": -0.2}, "H 1s": {"electrons_per_atom": 0.3, "centre_eV": -7.46, "lower_mark_eV": -7.8, "upper_mark_eV": -6.4}, "F 2p": {"electrons_per_atom": 5.6, "centre_eV": -4.06, "lower_mark_eV": -7.4, "upper_mark_eV": -2.5}}, "shares_within_0.3_eV_of_the_valence_band_top_percent": {"Ag 4d": 87, "F 2p": 13}, "shares_within_0.3_eV_of_the_conduction_band_bottom_percent": {"H 1s": 7, "F 2p": 2, "Ag 4d": 2, "the rest": 89}, "shares_of_the_highest_filled_state_percent": {"Ag 4d": 80, "F 2p": 20, "the rest": 1}, "shares_of_the_lowest_empty_state_percent": {"H 1s": 7, "Ag 4d": 2, "F 2p": 1, "the rest": 90}}, "ground_state": {"method": "r²SCAN", "program": "our DFT code", "energy_above_hull_meV_per_atom": 15, "magnetic_order": "none"}, "notes_on_the_results": {"notes": ["The rest of the states lies in shells that aren't named, such as most elements' outer s, or in no orbital, as between the atoms. At the conduction-band bottom it is so large that the named shells are a poor description. Most metals' empty p shells aren't projected on, so their neighbours' counts and shares take in part of that weight.", "The remaining notes are on the crystal's structure and ground state.", "The crystal's relaxation moved far from the starting structure."]}, "run_times": {"this_property": ["Our DFT code, r²SCAN single point with density of states (12 atoms, 180 k-points, 1,584-point k-mesh for the density of states): 14 s on 16 vCPUs (Intel Xeon)."]}}